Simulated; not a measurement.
{"formula": "MnAlCl5", "space_group": "C2/c", "property": "magnetic ordering temperature, exchange couplings and magnons", "method": {"name": "r²SCAN+U+rVV10 (U = 1.7 eV on Mn) fit to collinear orders' energies, with a classical Monte Carlo", "program": "The DFT code and UppASD 6.0.2", "known_error": "On oxides and fluorides with a U it was mostly too low, and came within a quarter of the measured ordering temperature for 7 of 9 in our first test but only 1 of 11 in a second, where it gave 0.1 to 2 times the measured one, and it was far too high for a ferromagnetic iodide."}, "notes": ["These values belong to the calculated collinear order, which may well not be the real one, and another order would have others.", "The couplings are from the energies of collinear orders, with the relaxed crystal held. 16 runs were made, in cells of up to 28 atoms. The k-meshes have 16 to 32 points.", "The Curie–Weiss temperature is much rougher than an ordering temperature, and can have the wrong sign where couplings compete.", "A coupling's neighbours are the number of such pairs that an atom of its first site has, on average.", "With the same couplings, quantum spins S would have mean-field and Curie–Weiss temperatures (S + 1)/S times as large as these classical ones.", "With a U the couplings and magnons may still be too strong. Classical spins order too low, which can hide that in the temperature.", "The remaining notes are on the crystal's structure and ground state.", "In our tests on five chlorides and bromides, the gap in r²SCAN with a U was up to 1.5 eV too narrow.", "r²SCAN+U+rVV10 can choose the wrong magnetic order, or give one to a crystal that really has none."], "caution": "Some of these results are doubtful; see the notes after them.", "structure": {"cell": {"a": 9.653, "b": 9.188, "c": 9.296, "beta": 118.54}, "sites": [["Mn", "4a", 0, 0, 0], ["Al", "4e", 0, 0.4045, 0.25], ["Cl", "4e", 0, 0.924, 0.25], ["Cl", "8f", 0.0256, 0.2786, 0.4557], ["Cl", "8f", 0.1986, 0.4503, 0.8388]], "relaxed_in": "r²SCAN+U+rVV10 (U = 1.7 eV on Mn)", "starting_structure": "a calculated one from the Alexandria database"}, "values": {"neel_temperature_K": 16, "mean_field_temperature_K": 51, "curie_weiss_temperature_K": -54, "model_keeps_the_order": null, "magnon_bandwidth_meV": null, "mean_spins_with_what_they_induce_μB": {"Mn": 5.0}, "chief_couplings": [{"pair": "Mn–Mn", "distance_Å": 4.65, "neighbours": 2, "spins": "opposed", "J_meV": -6.23}, {"pair": "Mn–Mn", "distance_Å": 6.67, "neighbours": 2, "spins": "parallel", "J_meV": -0.12}, {"pair": "Mn–Mn", "distance_Å": 6.67, "neighbours": 4, "spins": "opposed", "J_meV": -0.07}, {"pair": "Mn–Mn", "distance_Å": 8.48, "neighbours": 2, "spins": "opposed", "J_meV": -0.43}, {"pair": "Mn–Mn", "distance_Å": 9.19, "neighbours": 2, "spins": "parallel", "J_meV": -0.04}, {"pair": "Mn–Mn", "distance_Å": 9.3, "neighbours": 2, "spins": "parallel", "J_meV": -0.04}]}, "ground_state": {"method": "r²SCAN+U+rVV10", "program": "dft", "energy_above_hull_meV_per_atom": 60, "magnetic_order": "antiferromagnetic"}, "notes_on_the_results": {"notes": ["They are fitted to E = −Σ J e·e over pairs of unit vectors, so a positive J favours parallel spins. There are 7 couplings, out to 9.3 Å, which take in those of longer bonds. Of the couplings, 1 is too small to tell from none, and taken as none. The fit misses the energies by 0.03 meV per spin, where those energies span 14 meV per spin.", "All of one atom's couplings add up to: Mn +13.2 meV. In such a sum each counts as positive where it favours this order. In the model, parallel spins lie 14 meV per spin above this order, with the structure held.", "Cooled in UppASD, the model ends in a spiral or canted state, 0.05 meV per spin below this order. That gain is 0.8% of the cooled state's energy. In that state the Mn–Mn pairs at 6.67 Å that are opposed in this order have a mean cosine of −0.17, and the Mn–Mn pairs at 6.67 Å that are parallel in this order have a mean cosine of +0.17. The gain is under twice what the fit misses its own energies by, so it doesn't show which state is really lower.", "In a classical Monte Carlo (UppASD) the cooled state orders at 16 K, against 51 K in mean field. That state isn't the collinear order that was calculated, but is nearly level with it and has no net moment either, so its temperatures are taken for the crystal's."]}, "run_times": {"this_property": ["r²SCAN+U+rVV10 single point, 15 runs (spin-polarised): from 10 s (28 atoms, 16 k-points) to 27 s (28 atoms, 18 k-points) on 16 vCPUs (Intel Xeon), summing to 4.5 min.", "r²SCAN+U+rVV10 single point (14 atoms, 32 k-points, spin-polarised): 13 s on 4 vCPUs (Intel Xeon).", "UppASD, classical Heisenberg Monte Carlo temperature scan with the model's ground state (2 spins and 14 couplings per cell, supercells of some thousands of spins): 27 s on 16 vCPUs (Intel Xeon).", "Together these used 80 vCPU-minutes."]}}